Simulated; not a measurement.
{"formula": "In2GeS4", "space_group": "Pnma", "property": "point defect", "of": {"defect": "interstitial H"}, "method": {"name": "r²SCAN supercell at one k-point, searched from several starting structures in PBEsol, corrected for its size, and set against HSE06's band edges", "program": "VASP 6.6.1, with our DFT code for the band edges and the permittivity, and pydefect 0.10.1 for the correction", "known_error": "Hydrogen's levels were 0.07 eV from measured ones on average in eight semiconductors; formation energies were 0.5 eV off for Schottky and Frenkel pairs, nearly all in halides, and a like calculation of neutral oxygen vacancies was 0.8 eV off."}, "notes": ["Charges from +1 to −1 were calculated, in a supercell of 84 atoms whose images lie 11.7 Å apart. There, at one mean-value k-point, away from Γ, VASP relaxed twelve defect structures with PBEsol, and then, with r²SCAN, the best at each charge that the defect held. A relaxation stops, often at its first step in the second functional, once it is predicted to gain under 4 meV more in the first or 8 meV in the second, and that gain is counted. One that runs out of steps may have up to 50 meV left. The size correction (after Kumagai and Oba) uses a static permittivity of 13 to 21 by axis.", "H₂ is taken as no richer than at 1000 K and 1 bar, and all else is at 0 K. Steam and hydrogen's other gaseous compounds are counted only as solids at 0 K, so in a crystal that hydrogen reduces easily the true formation energy is higher.", "Only its likeliest places were calculated, so a lower one may have been missed. Only the nearest neighbours are listed, so longer bonds may be left out."], "values": {"host_band_gap_eV": 1.29, "stable_charges": [1, -1], "transition_levels": [{"charges": "+1/-1", "above_valence_band_eV": 1.08, "below_conduction_band_eV": 0.21}], "formation_energy_with_fermi_level_at_valence_band_top_eV": {"+1": 0.54, "-1": 2.71}, "formation_energy_with_fermi_level_in_mid_gap_eV": 1.19, "growth_for_these_energies": {"favours_the_defect": "most", "chemical_potentials_from_elements_at_0_K_eV": {"H": -0.71}, "in_equilibrium_with": ["H₂ gas at 1000 K and 1 bar"]}}, "structure": {"cell": {"a": 12.707, "b": 3.891, "c": 12.839}, "sites": [["In", "4c", 0.0711, 0.25, 0.0955], ["In", "4c", 0.1247, 0.25, 0.6371], ["Ge", "4c", 0.3189, 0.25, 0.8662], ["S", "4c", 0.0889, 0.25, 0.4478], ["S", "4c", 0.265, 0.25, 0.1877], ["S", "4c", 0.3803, 0.25, 0.4741], ["S", "4c", 0.4673, 0.25, 0.7421]], "relaxed_in": "r²SCAN", "starting_structure": "a guess, made by putting other elements into another crystal's structure, and relaxing or resizing it with learned potentials"}, "ground_state": {"method": "r²SCAN", "program": "our DFT code", "energy_above_hull_meV_per_atom": 43, "magnetic_order": "none"}, "notes_on_the_results": {"notes": ["Aligned by the mean electrostatic potential, HSE06's valence-band top lies 0.27 eV below r²SCAN's, and its conduction-band bottom 0.13 eV above r²SCAN's, whose gap is 0.90 eV with the supercell's settings. Unless it is said below, a deep level stays put while those edges move, so its depth changes by that edge's shift.", "The level (+1/−1) takes more than one electron at once (negative U), and there the charge 0 lies 0.20 eV higher by a hydrogen-like estimate.", "At a charge of +1, it has 1 S at 1.36 Å. At a charge of −1, it has 1 Ge at 1.55 Å.", "The remaining notes are on the crystal's structure and ground state.", "At its size, the gap in r²SCAN is typically 20 to 40% too narrow, by our tests, and can be under half the real one."]}, "run_times": {"this_property": ["Our DFT code, r²SCAN single point (28 atoms, 20 k-points): 21 s on 4 vCPUs (AMD EPYC).", "Our DFT code, HSE06 single point (28 atoms, 24 k-points): 3.4 min on 32 vCPUs (AMD EPYC).", "Our DFT code, r²SCAN single point with band energies (28 atoms, 32 k-points, bands at 4 k-points): 24 s on 4 vCPUs (AMD EPYC).", "Our DFT code, r²SCAN DFPT Γ-point phonons, permittivity and Born charges with their ground state (28 atoms, 40 k-points, 176-point k-mesh for the density and further k-points of its own for the field's response): 5.3 min on 16 vCPUs (AMD EPYC).", "pydefect, finite-size charge corrections, 15 runs: 2 to 4 s each on 4 vCPUs, summing to 41 s.", "Its runs, timed or not, include those on the perfect crystal, and any on an element, but not those behind its hull of competing phases."]}}